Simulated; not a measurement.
{"formula": "Ga4GeS7", "space_group": "Pc", "property": "spin–orbit splittings at the band edges", "method": {"name": "r²SCAN with spin–orbit coupling", "program": "dft", "known_error": "In our tests on 11 semiconductors with no atom heavier than tellurium, r²SCAN's split-off energies were typically 5% under the measured ones (in Carrier and Wei, arXiv:cond-mat/0403409), while its gaps are usually too narrow, and its spin splittings have had only one test against measurement (Sakano et al., arXiv:1205.3005)."}, "notes": ["The bands, and so the gap, were made self-consistent with spin–orbit coupling, with no atom moved.", "Coordinates of k are in the reciprocal axes of the conventional cell.", "The remaining notes are on the crystal's structure and ground state.", "The gap in r²SCAN is typically 20 to 30% too narrow, by our tests."], "values": {"r²SCAN_gap_without_the_coupling_eV": 2.71, "r²SCAN_gap_with_the_coupling_eV": 2.7, "valence_top_at": "near k = (0.38, 0, −0.08)", "conduction_bottom_at": "Γ", "valence_spin_splitting_meV": 3, "conduction_spin_splitting_meV": 0, "conduction_spin_splitting_coefficient_α_eV_Å": "under 0.05"}, "structure": {"cell": {"a": 7.221, "b": 6.451, "c": 12.467, "beta": 107.14}, "sites": [["Ga", "2a", 0, 0.0748, 0], ["Ga", "2a", 0.2566, 0.4228, 0.5094], ["Ga", "2a", 0.3794, 0.2497, 0.2459], ["Ga", "2a", 0.5153, 0.0823, 0.0035], ["Ge", "2a", 0.8726, 0.3213, 0.223], ["S", "2a", 0.0976, 0.0572, 0.1937], ["S", "2a", 0.2206, 0.2492, 0.9305], ["S", "2a", 0.3569, 0.4192, 0.6951], ["S", "2a", 0.4866, 0.2566, 0.4415], ["S", "2a", 0.6151, 0.0608, 0.1971], ["S", "2a", 0.7324, 0.2665, 0.95], ["S", "2a", 0.9668, 0.2579, 0.4321]], "relaxed_in": "r²SCAN", "starting_structure": "a guess, made by putting other elements into another crystal's structure, and relaxing or resizing it with learned potentials"}, "ground_state": {"method": "r²SCAN", "program": "dft", "energy_above_hull_meV_per_atom": 7, "magnetic_order": "none"}, "notes_on_the_results": {"notes": ["Without the coupling, neither edge is a threefold level that lies clear of the other bands, so no split-off energy is given.", "Spins at the valence edge: the band's two branches lie 2.6 meV apart. The edge lies 0.134 Å⁻¹ from the zone-boundary point k = (0.5, 0, 0), where time reversal makes them meet, and 6.2 meV higher than the band there. That is more than the splitting, so the edge has been moved by something else, and no linear coefficient describes it.", "Spins at the conduction edge: the band's two branches lie within 1 meV of each other. Near Γ they have no splitting that is linear in k, or one with a coefficient under 0.05 eV Å. The fit gives about 0.010, which is too small to be resolved here."]}, "run_times": {"this_property": ["r²SCAN+SOC single point with band energies (24 atoms, 24 k-points, with a search for the band edges over many further k-points): 2.6 min on 16 vCPUs (AMD EPYC)."]}}